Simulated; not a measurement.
{"formula": "HfPd8Zn2", "space_group": "C2/m", "property": "relaxed structure and formation energy", "method": {"name": "r²SCAN", "program": "dft", "known_error": "On alloys and other crystals with few anions or none in our tests, it missed measured formation enthalpies by 0.05 eV per atom and volumes by 1.5% on average. Its competing phases and elements may have used any of our builds. Put on one zero, their energies agreed within 0.13 meV per atom in nine of ten, but about one magnetic run in fifty ended in another state."}, "notes": ["A learned potential took the relaxation's first steps, and DFT finished it. No distortion of lower symmetry was looked for, except any that an order of spins or orbitals brings, so the crystal may be unstable against one.", "The values with spin–orbit coupling rest on a further run, with no atom moved. All the others leave it out.", "The hull is built from a list of measured and predicted phases of these elements, in the same method. Most of those were relaxed by a learned potential and then loosely by DFT, which in a few left the potential's cell as it was.", "In our tests the cohesive energies of 22 transition metals missed by 0.4 eV per atom on average, and a compound carries its elements' errors in proportion.", "The states at the Fermi level are averaged over about 0.1 eV.", "A label such as Pd1 counts that element's sites, in the structure's order.", "The formation energy is relative to hcp Hf, fcc Pd (ferromagnetic in r²SCAN, unlike the real metal; the moments lower that metal by about 10 meV per Pd atom) and hcp Zn.", "Our list of phases has no other structure of this formula, so none was compared."], "values": {"formation_energy_eV_per_atom": -0.541, "energy_above_hull_meV_per_atom": 57, "cohesive_energy_eV_per_atom": 4.37, "band_gap_eV": 0.0, "states_at_fermi_level_per_eV_per_atom": 0.5, "unenhanced_sommerfeld_coefficient_mJ_per_K2_per_mol_of_atoms": 1.18, "density_g_per_cm3": 11.65, "volume_Å3_per_atom": 15.04, "magnetic_order": "none", "formation_energy_with_spin_orbit_eV_per_atom": -0.539, "band_gap_with_spin_orbit_eV": 0.0, "states_at_fermi_level_with_spin_orbit_per_eV_per_atom": 0.51, "dimensions_of_bonding": 3, "is_polar": false, "nearest_neighbours_Å": {"Pd–Zn": 2.59, "Hf–Pd": 2.7}, "neighbours": {"Hf": "12 Pd at 2.70 to 2.83 Å [cuboctahedron]", "Pd1": "3 Zn (2 at 2.66 and 1 at 2.76 Å), 8 Pd at 2.74 to 2.94 Å and 1 Hf at 2.79 Å [cuboctahedron]", "Pd2": "3 Zn (1 at 2.59 and 2 at 2.82 Å), 1 Hf at 2.70 Å and 8 Pd at 2.73 to 2.79 Å [cuboctahedron]", "Pd3": "3 Zn (1 at 2.67 and 2 at 2.71 Å), 7 Pd at 2.76 to 2.83 Å and 2 Hf at 2.83 Å [cuboctahedron]", "Pd4": "1 Zn at 2.68 Å, 9 Pd at 2.72 to 2.86 Å and 2 Hf at 2.81 Å [cuboctahedron]", "Zn": "10 Pd at 2.59 to 2.82 Å and 2 Zn at 2.98 Å [cuboctahedron]"}, "shortest_distances_of_other_pairs_Å": {"Hf–Zn": 3.8}, "lowest_mixture_of_other_formulas": [{"formula": "Pd2Zn", "space_group": "Pnma", "share_of_atoms": 0.491, "formation_energy_eV_per_atom": -0.48, "structure_is_from": "the Materials Project"}, {"formula": "Hf3Pd12Zn", "space_group": "P4/mmm", "share_of_atoms": 0.291, "formation_energy_eV_per_atom": -0.767, "structure_is_by_analogy": true}, {"formula": "HfPd5", "space_group": "Cmmm", "share_of_atoms": 0.218, "formation_energy_eV_per_atom": -0.64, "structure_is_from": "the Materials Project"}], "energy_above_that_mixture_meV_per_atom": 57}, "structure": {"cell": {"a": 13.881, "b": 4.025, "c": 6.221, "beta": 107.86}, "sites": [["Hf", "2a", 0, 0, 0], ["Pd", "4i", 0.0998, 0, 0.463], ["Pd", "4i", 0.1813, 0, 0.9241], ["Pd", "4i", 0.3568, 0, 0.801], ["Pd", "4i", 0.4566, 0, 0.2719], ["Zn", "4i", 0.2776, 0, 0.3521]], "relaxed_in": "r²SCAN", "before_relaxation": {"source": "a calculated one from the Alexandria database", "space_group": "C2/m", "cell": {"a": 14.025, "b": 4.069, "c": 6.268, "beta": 107.87}, "sites": [["Hf", "2a", 0, 0, 0], ["Pd", "4i", 0.0987, 0, 0.4619], ["Pd", "4i", 0.1812, 0, 0.9237], ["Pd", "4i", 0.3574, 0, 0.8021], ["Pd", "4i", 0.4567, 0, 0.2713], ["Zn", "4i", 0.2779, 0, 0.3519]]}}, "notes_on_the_results": {"notes": ["No lower state came from starting with parallel spins."]}, "run_times": {"relaxation_and_ground_state": ["The learned potential PET-MAD, first guess at the structure, which DFT may not use (11 atoms): 7 s on 4 vCPUs (AMD EPYC).", "r²SCAN single point, 2 runs (11 atoms): 13 s (200 k-points, light settings) and 23 s (72 k-points, spin-polarised) on 4 vCPUs (Intel Xeon).", "r²SCAN single point, 3 runs (11 atoms): from 13 s (200 k-points, spin-polarised, light settings) to 21 s (576 k-points) on 16 vCPUs (Intel Xeon), summing to 47 s.", "r²SCAN relaxation (11 atoms, 243 k-points, 5 steps): 17 s on 16 vCPUs (Intel Xeon).", "r²SCAN single point with band energies (11 atoms, 315 k-points, bands at 348 k-points): 17 s on 16 vCPUs (Intel Xeon).", "r²SCAN single point with density of states (11 atoms, 135 k-points, 1,080-point k-mesh for the density of states): 14 s on 16 vCPUs (Intel Xeon).", "r²SCAN+SOC single point with density of states (11 atoms, 135 k-points, 1,080-point k-mesh for the density of states): 67 s on 16 vCPUs (Intel Xeon).", "Together these used 46 vCPU-minutes."]}}